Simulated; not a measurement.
{"formula": "Ru2AlSn", "space_group": "P4/mmm", "property": "electric field gradients and quadrupole couplings", "method": {"name": "r²SCAN", "program": "dft", "known_error": "In our tests on 74 crystals, 83 quadrupole couplings of various elements lay typically 10% from the measured ones, and within 25% four times in five, though small ones can be far off."}, "notes": ["The gradients are for atoms at rest. Vzz is the tensor's principal value of largest size. A coupling is the size of eQVzz/h, for the isotope's tabulated quadrupole moment Q (Stone, IAEA, INDC(NDS)-0833, 2021).", "Spin–orbit coupling is left out, which can move the gradients at and beside Sn. In our tests it moved some heavy elements' by next to nothing, and Bi's in Bi₂Se₃ by over half."], "caution": "Some of these results are doubtful; see the notes after them.", "values": {"sites": {"Ru": {"Vzz_1e21_V_per_m2": -0.66, "asymmetry": 0.0, "isotope": "101Ru", "quadrupole_coupling_size_MHz": 7.36, "highest_NQR_line_MHz": 2.21}, "Al": {"Vzz_1e21_V_per_m2": 0.34, "asymmetry": 0.0, "Vzz_axis": "along c", "isotope": "27Al", "quadrupole_coupling_size_MHz": 1.2, "highest_NQR_line_MHz": 0.359}, "Sn": {"Vzz_1e21_V_per_m2": -1.83, "asymmetry": 0.0}}}, "structure": {"cell": {"a": 3.098, "c": 6.162}, "sites": [["Ru", "2g", 0, 0, 0.2395], ["Al", "1c", 0.5, 0.5, 0], ["Sn", "1d", 0.5, 0.5, 0.5]], "relaxed_in": "r²SCAN", "starting_structure": "a calculated one from the Alexandria database"}, "ground_state": {"method": "r²SCAN", "program": "dft", "energy_above_hull_meV_per_atom": 28, "magnetic_order": "none"}, "notes_on_the_results": {"notes": ["By Löwdin's projections, Al's p orbital along the axis of Vzz holds 0.71 electrons, and the two across it 0.72 each on average. These counts move charge from anions to cations, so they compare only between sites with like neighbours, and to about 0.03 electron. In our tests an imbalance of under 0.2 electron followed the gradient poorly.", "At Ru and Sn, a coarser mesh of k-points may change the gradient by up to a quarter, or by 0.04 × 10²¹ V/m² where it is small.", "The remaining notes are on the crystal's structure and ground state.", "Another structure of this formula, one built by analogy with a form of Ru₂AlGe, in space group Fm-3m, lies 24 meV per atom below the crystal."]}, "run_times": {"this_property": ["r²SCAN single point with electric field gradients (4 atoms, 16,848 k-points): 14 s on 16 vCPUs (Intel Xeon).", "r²SCAN single point with electric field gradients (4 atoms, 6,498 k-points): 26 s on 4 vCPUs (Intel Xeon).", "r²SCAN single point (4 atoms, 3,584 k-points): 24 s on 4 vCPUs (Intel Xeon).", "Together these used 7.1 vCPU-minutes."]}}